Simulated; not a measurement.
{"formula": "MnNiAs", "space_group": "P-62m", "property": "surface energy and work function", "of": {"face": "(1 1 -2 1)", "terminations": ["2 As, with 2 Mn at 0.20 Å beneath it as cut", "NiAs, with Mn at 0.43 Å beneath it as cut"]}, "method": {"name": "r²SCAN on a slab", "program": "dft", "known_error": "In our r²SCAN tests on four faces of Fe and Ni, work functions were 0.25 to 1.0 eV too low, and Fe's mean surface energy matched measurement; other magnets' are untested."}, "notes": ["The slab was started in the crystal's magnetic order, and no other was tried at the face.", "The surface stress is rough: in our test on one face of a metal, it went from 0.8 to 1.9 N/m with the mesh and the thickness.", "The moments are sizes, for each element's outermost atoms, however deep those lie. Each is within a sphere whose radius is about 0.4 of its atom's shortest bond, so a change in that bond at the face changes the value by that alone.", "The slab's two sides differ, so its energy and stress are their means, and any pair of numbers is in the order of the terminations.", "The slab is bare and stoichiometric. A learned potential (PET-OMat) chose its cut and starting positions, from which r²SCAN relaxed it, with its middle held. A reconstruction may have been missed, and no other thickness was tried.", "The remaining notes are on the crystal's structure and ground state.", "A real form can lie above another if it is made at high pressure or temperature. DFT can also misrank two forms, as r²SCAN puts rutile above anatase, and hcp Co above bcc.", "r²SCAN can give a metal moments that are too large, or that the real one lacks, and can choose the wrong order.", "r²SCAN's large moments on Mn made several metals' volumes over 5% too large in our tests."], "caution": "The crystal's structure or ground state is in some doubt; see the notes after the results.", "structure": {"cell": {"a": 6.155, "c": 3.751}, "sites": [["Mn", "3f", 0.414, 0, 0], ["Ni", "3g", 0.7525, 0, 0.5], ["As", "1a", 0, 0, 0], ["As", "2d", "1/3", "2/3", 0.5]], "relaxed_in": "r²SCAN", "starting_structure": "a calculated one from the Materials Project", "slab": {"atoms": 90, "thickness_A": 11.9, "surface_cell": {"a": 9.71, "b": 10.64, "gamma": 90.0}}}, "values": {"mean_surface_energy_J_per_m2": 0.99, "work_function_eV": [4.48, 4.49], "mean_tensile_surface_stress_averaged_over_directions_N_per_m": 2.1, "outer_atoms_move_out_from_slab_middle_A": [{"As": 0.05}, {"Ni": -0.45, "As": 0.27}], "moment_within_spheres_of_topmost_atoms_μB": [{"Mn": 3.96}, {"Mn": 4.07}], "their_moment_within_spheres_in_the_crystal_μB": [{"Mn": 3.79}, {"Mn": 3.79}]}, "ground_state": {"method": "r²SCAN", "program": "dft", "energy_above_hull_meV_per_atom": 18, "magnetic_order": "antiferromagnetic"}, "notes_on_the_results": {"notes": ["The cut breaks 17.4 Mn–Ni (2.80 to 2.91 Å), 13.5 Mn–As (2.54 to 2.64 Å), 9.7 Ni–As (2.37 to 2.42 Å), 7.7 Mn–Mn (3.21 to 3.22 Å) and 3.9 Ni–Ni (2.64 Å) bonds per nm², for the two new faces together.", "The remaining notes are on the crystal's structure and ground state.", "The crystal lies 18 meV per atom above another structure of this formula, one built by analogy with a form of MnNiSb, in space group F-43m.", "A non-collinear magnetic order, of which none was calculated, is likely to be lower.", "In its magnetic order, a distortion shifts atoms by up to 0.01 Å, which is averaged out in the structure that is given."]}, "run_times": {"this_property": ["The learned potential PET-OMat, first guess at the structure, which DFT may not use (18 atoms): 7 s on 4 vCPUs (AMD EPYC).", "The learned potential PET-OMat, screening and relaxations of candidate slabs, 3 runs (at most 96 atoms): from 27 s (1 face) to 2.4 min (9 faces) on 16 vCPUs, summing to 3.7 min.", "r²SCAN relaxation in a fixed cell (90 atoms, 16 k-points, spin-polarised, cell with vacuum, 6 steps): 9.2 min on 16 vCPUs (AMD EPYC).", "r²SCAN single point (90 atoms, 36 k-points, spin-polarised, cell with vacuum): 3.8 min on 32 vCPUs (AMD EPYC).", "r²SCAN single point (18 atoms, 1,008 k-points, spin-polarised): 3.5 min on 16 vCPUs (Intel Xeon 6975P-C).", "r²SCAN relaxation in a fixed cell, 2 runs (spin-polarised, cell with vacuum, 5 steps): 69 s (18 atoms, 60 k-points) and 2.3 min (54 atoms, 24 k-points) on 16 vCPUs (AMD EPYC).", "r²SCAN single point, 4 runs (spin-polarised): from 60 s (18 atoms, 135 k-points, cell with vacuum) to 3.7 min (54 atoms, 54 k-points, cell with vacuum) on 16 vCPUs (AMD EPYC), summing to 7.5 min.", "Together these used 9.4 vCPU-hours.", "These runs were for 3 cuts of its faces together."]}}